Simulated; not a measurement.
{"formula": "RbNaZn2P2", "space_group": "P-3m1", "property": "effective masses", "method": {"name": "r²SCAN without spin–orbit coupling or phonons, as the bare bands' conductivity masses, averaged over each edge's carriers at 300 K", "program": "The DFT code and BoltzTraP2 26.3.1", "known_error": "In our tests against HSE06 with spin–orbit coupling, r²SCAN's mean masses were 8% off for the electrons of 12 semiconductors and 13% off for the holes of nine, which were mostly too light."}, "notes": ["A carrier's mass is the harmonic mean over directions.", "The distance to the next band is the least at one k-point, among the states within 0.1 eV of the edge.", "Spin–orbit coupling splits a degenerate valence top, and can make the holes' density-of-states mass lighter.", "The remaining notes are on the crystal's structure and ground state.", "The gap in r²SCAN is typically 20 to 30% too narrow, by our tests."], "values": {"electron_mass_mₑ": 0.41, "electron_masses_by_direction_mₑ": {"in the ab plane": 0.35, "along c": 0.63}, "electron_density_of_states_mass_mₑ": 0.6, "effective_density_of_conduction_states_at_300_K_per_cm3": 1.2e+19, "conduction_bottom_at": "Γ", "distance_to_the_next_conduction_band_eV": 0.82, "hole_mass_mₑ": 0.46, "hole_masses_by_direction_mₑ": {"in the ab plane": 0.31, "along c": 9.6}, "hole_density_of_states_mass_mₑ": 1.3, "effective_density_of_valence_states_at_300_K_per_cm3": 3.7e+19, "valence_top_at": "Γ", "distance_to_the_next_valence_band_eV": 0.0}, "structure": {"cell": {"a": 4.046, "c": 9.678}, "sites": [["Rb", "1a", 0, 0, 0], ["Na", "1b", 0, 0, 0.5], ["Zn", "2d", "1/3", "2/3", 0.2854], ["P", "2d", "1/3", "2/3", 0.7206]], "relaxed_in": "r²SCAN", "starting_structure": "a calculated one from the Open Quantum Materials Database"}, "ground_state": {"method": "r²SCAN", "program": "dft", "energy_above_hull_meV_per_atom": 0, "magnetic_order": "none"}, "notes_on_the_results": {"notes": ["Two bands meet at the valence top, to within 5 meV."]}, "run_times": {"this_property": ["r²SCAN single point with band energies, 5 runs (6 atoms, 72 k-points): from 5 s (bands at 1 k-point) to 17 s (bands at 251 k-points) on 4 vCPUs, summing to 54 s.", "r²SCAN single point with band energies, 2 runs (6 atoms, 72 k-points, bands at 320 k-points): 6 to 7 s each on 16 vCPUs (AMD EPYC).", "BoltzTraP2, band interpolation and Boltzmann transport (6 atoms, 5 bands, 671 irreducible k-points): 33 s on 4 vCPUs (Intel Xeon).", "Together these used 9.3 vCPU-minutes."]}}